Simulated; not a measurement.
{"formula": "BiMg2ScO6", "space_group": "R3", "property": "second-order optical susceptibility", "method": {"name": "r²SCAN perturbation theory to third order, for the electrons at low frequency with the ions held", "program": "The DFT code, with our own scripts for the figures over directions", "known_error": "In our tests on 17 crystals with gaps over 1.5 eV in r²SCAN, a main entry was typically 15% from the one measured with infrared light and at worst 3 times it, in NaNO₂, and small entries were far rougher."}, "notes": ["The response has local fields but no excitons, and keeps r²SCAN's own gap, which is about 2.6 eV on its k-mesh, though a mesh can miss the band edges.", "d is half of χ⁽²⁾, in Voigt's notation with x along a and z along c. Symmetry, and Kleinman's at low frequency, gives the entries that aren't listed, and all change sign in the inverted crystal.", "A powder's d is Kurtz and Perry's root mean square over orientations, which ignores phase matching. The largest d is a size, without its sign.", "Miller's ratio is the powder's d over the cube of the mean linear susceptibility.", "Where a cation has a lone pair, as Pb, Bi and Sn can, r²SCAN can greatly overstate the polar distortion, as it did in PbTiO₃ and Sn₂P₂S₆.", "The tests that give the known error had no compound of Bi.", "The values leave out spin–orbit coupling.", "The remaining notes are on the crystal's structure and ground state.", "The gap in r²SCAN is typically 20 to 30% too narrow, by our tests."], "values": {"powder_d_pm_per_V": 7.49, "largest_d_with_pump_and_harmonic_polarised_alike_pm_per_V": 10.6, "light_polarised_for_that_d": "along c", "d_pm_per_V": {"d33": 10.6, "d22": -8.02, "d31": -3.18, "d11": 2.76}, "refractive_indices_for_light_polarised": {"across c": 2.098, "along c": 2.075}, "miller_ratio_pm_per_V": 0.196}, "structure": {"cell": {"a": 5.294, "c": 14.24}, "sites": [["Bi", "3a", 0, 0, 0], ["Mg", "3a", 0, 0, 0.2075], ["Mg", "3a", 0, 0, 0.7069], ["Sc", "3a", 0, 0, 0.4955], ["O", "9b", 0.034, 0.6692, 0.7683], ["O", "9b", 0.0336, 0.3659, 0.2687]], "relaxed_in": "r²SCAN", "starting_structure": "a calculated one from the Alexandria database"}, "ground_state": {"method": "r²SCAN", "program": "dft", "energy_above_hull_meV_per_atom": 5, "magnetic_order": "none"}, "run_times": {"this_property": ["r²SCAN DFPT Raman tensors and χ⁽²⁾ with their ground state (10 atoms, 5×5×5 k-mesh, further k-points of its own for the field's response): 1.7 min on 16 vCPUs (AMD EPYC)."]}}